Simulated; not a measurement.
{"formula": "C6H10Cl6O2", "space_group": "P2_1/c", "property": "refractive index and optical absorption", "method": {"name": "r²SCAN+rVV10 by independent particles, moved to HSE06's gap, without excitons, local fields, phonons or spin–orbit coupling", "program": "dft", "known_error": "In our tests on three crystals of molecules or rare-gas atoms the refractive index was 6 to 9% too high, partly because their relaxed cells are denser than the measured ones."}, "notes": ["Local fields, which are strong in a molecule or a molecular ion, would lower the index most along its bonds, and can halve the birefringence, though they hardly changed a carbonate's.", "The onsets rest on HSE06's gap, which is too narrow in such crystals, and leave out excitons, which lower a real edge and so take back much of that error, or reverse it. In our two tests, that gap lay 0.3 and 0.4 eV above the measured edge of absorption.", "Coordinates of k are in the reciprocal axes of the conventional cell.", "The remaining notes are on the crystal's structure and ground state.", "In a crystal of molecules, the gap in r²SCAN+rVV10 was typically 35 to 45% narrower than by G₀W₀ in our tests."], "caution": "Some of these results are doubtful; see the notes after them.", "structure": {"cell": {"a": 5.827, "b": 9.2, "c": 11.951, "beta": 107.53}, "sites": [["C", "4e", 0.0009, 0.1492, 0.0191], ["C", "4e", 0.1744, 0.5477, 0.4498], ["C", "4e", 0.4506, 0.0341, 0.2993], ["H", "4e", 0.078, 0.691, 0.5701], ["H", "4e", 0.0474, 0.2406, 0.0799], ["H", "4e", 0.1015, 0.5102, 0.3587], ["H", "4e", 0.347, 0.6013, 0.4609], ["H", "4e", 0.4059, 0.0509, 0.2049], ["O", "4e", 0.2215, 0.0757, 0.0263], ["Cl", "4e", 0.2334, 0.5211, 0.1409], ["Cl", "4e", 0.3111, 0.6307, 0.8216], ["Cl", "4e", 0.3381, 0.1831, 0.3608]], "relaxed_in": "r²SCAN+rVV10", "starting_structure": "a measured one from the Crystallography Open Database"}, "values": {"refractive_index_at_long_wavelengths": 1.63, "electronic_permittivity": 2.66, "refractive_index_at_589_nm": 1.65, "refractive_index_at_589_nm_by_polarisation": {"nearly perpendicular to the ab plane": 1.58, "along b": 1.68, "at 6° from a": 1.68}, "birefringence_at_long_wavelengths": 0.097, "birefringence_at_589_nm": 0.102, "abbe_number": 59, "onset_of_direct_absorption_at_1_per_μm_eV": 5.46, "onset_above_band_gap_eV": 0.17, "onset_of_direct_absorption_at_10_per_μm_eV": 7.33, "direct_absorption_at_589_nm_per_μm": 0, "efficiency_of_an_ideal_solar_cell_0.5_μm_thick_by_direct_absorption_percent": 0.0}, "ground_state": {"method": "r²SCAN+rVV10", "program": "dft", "energy_above_hull_meV_per_atom": 272, "magnetic_order": "none"}, "notes_on_the_results": {"notes": ["Every transition is moved up by 1.41 eV, which makes the least direct gap 5.36 eV, as in HSE06. The band gap in HSE06 is 5.30 eV, and without phonons nothing is absorbed between the two.", "The transition across r²SCAN+rVV10's least direct gap, at the zone-boundary point k = (0.5, 0, 0), is forbidden or nearly so: its Kane energy 2|p|²/m is under 0.01 eV. The first transition at that point whose mean Kane energy is 1 eV or more lies 2.87 eV higher.", "Some polarisation reaches 1 per μm at 5.40 eV, but from 5.70 to 6.43 eV none does, and only at 6.51 eV do they all. The first polarisation lies at 34° from c and the last at 44° from c, 10° apart. In between, the strongest absorption falls back to 0.00 per μm, at 5.92 eV.", "Up to 12 eV, the mean ε₂, smoothed by 0.1 eV, has peaks of 1.2 at 7.6 eV, 1.5 at 8.5 eV, 3.3 at 9.7 eV and 5.7 at 11.7 eV.", "A weaker band lies below the main absorption, and the onset at 1 per μm may be either's.", "The remaining notes are on the crystal's structure and ground state.", "Its volume ends 8% smaller than in the measured structure from which it began. The calculation leaves out thermal and zero-point expansion."]}, "run_times": {"this_property": ["HSE06 single point with band energies (48 atoms, 12 k-points, bands at 6 k-points): 33 s on 32 vCPUs (Intel Xeon).", "r²SCAN+rVV10 single point with independent-particle optics (48 atoms, 36 k-points, 223 bands, k·p interpolation between the k-points): 49 s on 16 vCPUs (Intel Xeon).", "r²SCAN+rVV10 single point with independent-particle optics (48 atoms, 36 k-points, 1 k-point for the optics, 79 empty bands): 41 s on 16 vCPUs (Intel Xeon).", "Together these used 42 vCPU-minutes."]}}